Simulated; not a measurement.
{"formula": "BaZnIrO5", "space_group": "C2/c", "property": "magnetic ordering temperature, exchange couplings and magnons", "method": {"name": "r²SCAN linear response, with a classical Monte Carlo", "program": "The DFT code and UppASD 6.0.2"}, "notes": ["The spins are turned slightly, with all the electrons free to relax, and the energy is mapped on E = −Σ J e·e over pairs of unit vectors, so a positive J favours parallel spins.", "The magnons are from linear spin-wave theory without anisotropy.", "The Curie–Weiss temperature is much rougher than an ordering temperature, and can have the wrong sign where couplings compete.", "A coupling's neighbours are the number of such pairs that an atom of its first site has, on average.", "With the same couplings, quantum spins S would have mean-field and Curie–Weiss temperatures (S + 1)/S times as large as these classical ones.", "An element's sites are numbered as they come in the structure.", "The values leave out spin–orbit coupling.", "The remaining notes are on the crystal's structure and ground state.", "With spin–orbit coupling a gap in r²SCAN is usually too narrow, so it needn't be nearer the real one than the gap without.", "The magnetic orders were compared without spin–orbit coupling, which is strong on Ir, and can change which is lowest.", "r²SCAN can choose the wrong magnetic order, or give one to a crystal that really has none."], "caution": "Some of these results are doubtful; see the notes after them.", "structure": {"cell": {"a": 6.811, "b": 9.579, "c": 7.312, "beta": 111.02}, "sites": [["Ba", "4e", 0, 0.3386, 0.25], ["Zn", "4e", 0, 0.691, 0.25], ["Ir", "4a", 0, 0, 0], ["O", "4e", 0, 0.0591, 0.25], ["O", "8f", 0.0928, 0.1858, 0.5896], ["O", "8f", 0.2111, 0.4361, 0.9287]], "relaxed_in": "r²SCAN", "starting_structure": "a calculated one from the Alexandria database"}, "values": {"neel_temperature_K": 66, "mean_field_temperature_K": 99, "curie_weiss_temperature_K": -62, "model_keeps_the_order": true, "magnon_bandwidth_meV": 23, "fastest_magnon_speed_km_per_s": 11, "slowest_magnon_speed_km_per_s": 6.2, "mean_spins_with_what_they_induce_μB": {"Ir": 2.73}, "chief_couplings": [{"pair": "Ir–Ir", "distance_Å": 3.66, "neighbours": 2, "spins": "opposed", "J_meV": -0.8}, {"pair": "Ir–Ir", "distance_Å": 5.88, "neighbours": 2, "spins": "opposed", "J_meV": -8.2}, {"pair": "Ir–Ir", "distance_Å": 5.88, "neighbours": 2, "spins": "opposed", "J_meV": -1.4}, {"pair": "Ir–Ir", "distance_Å": 6.24, "neighbours": 4, "spins": "parallel", "J_meV": -0.14}, {"pair": "Ir–Ir", "distance_Å": 6.47, "neighbours": 2, "spins": "opposed", "J_meV": 0.6}, {"pair": "Ir–Ir", "distance_Å": 6.81, "neighbours": 2, "spins": "parallel", "J_meV": 0.26}, {"pair": "Ir–Ir", "distance_Å": 7.31, "neighbours": 2, "spins": "parallel", "J_meV": 2.5}, {"pair": "Ir–Ir", "distance_Å": 10.97, "neighbours": 2, "spins": "opposed", "J_meV": -1.4}]}, "ground_state": {"method": "r²SCAN", "program": "dft", "energy_above_hull_meV_per_atom": 61, "magnetic_order": "antiferromagnetic"}, "notes_on_the_results": {"notes": ["With all its spins parallel, the crystal lies 55 meV per spin above this order in r²SCAN, which is far more than in the model. So its spins don't follow the model, and none of these values can be relied on.", "In this calculation it is an insulator. The moments on O2 (0.22 μB) and O3 (0.22 μB) count as induced, and not as spins. Induced moments are by Hirshfeld's partitioning.", "All of one atom's couplings add up to: Ir +25.6 meV. In such a sum each counts as positive where it favours this order. The model fades them out between 7 and 14 Å, and each sum is of the faded ones, though the chief couplings are given whole. In the model, parallel spins lie 21 meV per spin above this order, with the structure held.", "In the model this order is stable against every small turn, so no spiral, canting or other order lies lower.", "The response is on a k-mesh of 60 points, with a smearing of 0.05 eV.", "Moments on 4d and 5d elements, here Ir, often shrink when they're turned far, which this model leaves out.", "The remaining notes are on the crystal's structure and ground state.", "The ground state's band edges weren't searched for again with spin–orbit coupling, so its gap with that may be too wide.", "Without a U, the gap in r²SCAN of a compound with moments on an open d shell can be several times too narrow."]}, "run_times": {"this_property": ["r²SCAN single point (32 atoms, 40 k-points, spin-polarised, light settings): 17 s on 16 vCPUs (AMD EPYC).", "r²SCAN single point with exchange couplings (32 atoms, 60 k-points, spin-polarised): 9.8 min on 16 vCPUs (Intel Xeon).", "UppASD, classical Heisenberg Monte Carlo temperature scan with the model's ground state and spin waves (4 spins and 200 couplings per cell, supercells of some thousands of spins): 93 s on 2 vCPUs (AMD EPYC).", "Together these used 2.7 vCPU-hours."]}}